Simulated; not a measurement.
{"formula": "NaNiO2", "space_group": "C2/m", "property": "relaxed structure and ground state", "method": {"name": "BEEF-vdW", "program": "VASP 6.6.1", "in_general": "The crystal is relaxed with density functional theory in VASP, a plane-wave PAW code, using BEEF-vdW, a nonlocal van der Waals functional that was trained on molecules, solids and surfaces, with spin. DFT starts from a learned potential's guess (PET-MAD or PET-OMat) where that lies near the starting structure, and from the starting structure too where the guess goes far. A few collinear magnetic orders are tried wherever a moment survives, and the relaxation keeps the starting symmetry unless such an order lowers it. All this is at 0 K, for perfectly ordered crystals, without zero-point energy, spin–orbit coupling or a Hubbard U. VASP gives the energies, forces and stresses, and our own optimiser moves the atoms and the cell, with the stress corrected for the finite cutoff."}, "caution": "Some of these results are doubtful; see the notes after them.", "values": {"volume_Å3_per_atom": 10.42, "density_g_per_cm3": 4.53, "formation_energy_eV_per_atom": -1.149, "band_gap_eV": 0.13, "least_direct_gap_eV": 0.5, "magnetic_order": "ferromagnetic", "net_spin_moment_μB_per_formula_unit": 1.0, "largest_atomic_spin_moment_μB": 0.72}, "structure": {"cell": {"a": 5.524, "b": 2.873, "c": 5.652, "beta": 111.69}, "sites": [["Na", "2a", 0, 0, 0], ["Ni", "2d", 0, 0.5, 0.5], ["O", "4i", 0.2098, 0, 0.6972]], "relaxed_in": "BEEF-vdW", "starting_structure": "a measured one from the Crystallography Open Database", "before_relaxation": {"space_group": "C2/m", "cell": {"a": 5.33, "b": 2.86, "c": 5.59, "beta": 110.5}, "sites": [["Na", "2a", 0, 0, 0], ["Ni", "2d", 0, 0.5, 0.5], ["O", "4i", 0.222, 0, 0.705]]}}, "measured": ["Measured at an unlisted temperature: a = 5.330 Å, b = 2.860 Å, c = 5.590 Å and β = 110.50° (Dyer et al., Journal of the American Chemical Society 76, 1499, 1954; COD 4124638). The relaxed volume is 4.4% larger. In the measured cell, the relaxed fractional coordinates put every atom within 0.07 Å of its measured place."], "notes_on_the_results": {"notes": ["Relaxed NaNiO₂: space group C2/m, 4 atoms in the primitive cell, 10.42 Å³ per atom, 4.53 g/cm³", "Neighbours: Na has 6 O (4 at 2.35 and 2 at 2.40 Å) [NaO₆ octahedron, angles 75 to 105°]. Ni has 6 O (4 at 1.92 and 2 at 2.27 Å) [NiO₆ octahedron, uneven bonds, angles 83 to 97°]. O has 3 Ni (2 at 1.92 and 1 at 2.27 Å, the nearest two 97° apart) and 3 Na (2 at 2.35 and 1 at 2.40 Å). The shortest Na–Na distance is 2.87 Å, Ni–Ni 2.87 Å and Na–Ni 3.14 Å.", "Formation energy: −1.149 eV per atom, from bcc Na (space group Im-3m), ferromagnetic fcc Ni (space group Fm-3m) and O₂ molecules.", "Magnetism: undecided, since the lowest states are too close to rank with confidence. One has opposed spins and no net moment, and the results here are for another, which is ferromagnetic, with a net moment of 1.00 μB per formula unit (μ₀M = 0.280 T). The moments within atomic spheres, whose radii are about 0.4 of each atom's shortest bond and so grow with it, are Ni 0.72, O 0.11 μB.", "No state is clearly lower than this one, of those found from 12 collinear starts. On the structure relaxed from parallel spins, rougher runs with fewer k-points give the states these energies in meV per Ni, by the share of Ni–Ni pairs that are opposed: none at 2.87 Å, none at 3.11 Å, all at 5.49 Å and all at 5.65 Å, −0.6; none at 2.87 Å, none at 3.11 Å, half at 5.49 Å and half at 5.65 Å, −0.2; parallel, 0; none at 2.87 Å, half at 3.11 Å, half at 5.49 Å and none at 5.65 Å, +0.6; all at 2.87 Å, half at 3.11 Å, half at 5.49 Å and all at 5.65 Å, +5.1. With each relaxed and with the full k-points, the best other state lies 1.0 meV per Ni lower. That is within these runs' error, and here parallel spins are shown. The gap depends on the order: in BEEF-vdW and on the same k-points, the other state, with opposed spins and no net moment, has a gap that is 0.14 eV wider. The list leaves out further states, from +1.8 up.", "Band gap (BEEF-vdW): 0.13 eV, indirect, from the zone-boundary point k = (0, 0, 0.5) to a point near k = (0, 0.29, 0.5). Both edges belong to the majority spin. The least direct gap within one spin is 0.50 eV, at a point near k = (0, 0.25, 0.5). Here k is in the reciprocal axes of the conventional cell."]}, "run_times": {"this_calculation": ["VASP, BEEF-vdW single point, 16 runs: from 17 s (4 atoms, 192 k-points, light settings) to 2.9 min (8 atoms, 256 k-points, spin-polarised) on 16 vCPUs, summing to 17 min.", "VASP, BEEF-vdW single point, 5 runs (16 atoms, spin-polarised, light settings): from 77 s (60 k-points) to 3.4 min (64 k-points) on 32 vCPUs (AMD EPYC), summing to 9.6 min.", "The learned potential PET-OMat, finite-difference Hessian to precondition DFT's relaxation, 2 runs: 7 s (8 atoms) and 9 s (4 atoms) on 4 vCPUs (AMD EPYC).", "VASP, BEEF-vdW relaxation, 2 runs (spin-polarised, 3 steps): 1.9 min (4 atoms, 240 k-points) and 5.9 min (8 atoms, 256 k-points) on 16 vCPUs.", "VASP, BEEF-vdW single point with band energies (4 atoms, 512 k-points, bands at 821 k-points, spin-polarised): 4.0 min on 16 vCPUs (AMD EPYC).", "Together these used 13 vCPU-hours."]}}